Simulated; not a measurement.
{"formula": "SnGeO4", "space_group": "Cmmm", "property": "dielectric response", "method": {"name": "r²SCAN perturbation theory, at 0 K", "program": "dft", "known_error": "In our tests against measurements, in r²SCAN, electronic permittivities of main-group and closed-shell compounds were typically 4% too high (65 crystals), and static ones under 20 were 4% off (85, mostly measured at room temperature)."}, "notes": ["The indices and the reflectance, at normal incidence, hold well below the gap and above the vibrations, and the polarisability is by Clausius and Mossotti's relation. A single permittivity is a mean over directions, and the single index and the reflectance follow from the mean electronic permittivity. The principal indices are listed lowest first, and the birefringence is their spread.", "Tensors have x along a and y in the plane of a and b, and a Born tensor is that of the atom at its site's listed position, with a row for each direction of the field. An element's sites are numbered in the structure's order.", "The listed frequencies are harmonic, at Γ and transverse, with each degenerate set given once. Stability away from Γ wasn't calculated.", "The values leave out spin–orbit coupling.", "The remaining notes are on the crystal's structure and ground state.", "The gap of an oxide of Zn, Cd, In or tetravalent Sn in r²SCAN is often half the real one."], "caution": "Some of these results are doubtful; see the notes after them.", "values": {"static_permittivity": 12.5, "electronic_permittivity": 4.14, "ionic_permittivity": 8.39, "refractive_index": 2.04, "principal_refractive_indices": [2.006, 2.011, 2.089], "birefringence": 0.083, "reflectance_below_the_gap": 0.116, "electronic_polarisability_Å3_per_formula_unit": 7.82, "static_permittivity_tensor": [[11.7, 0, 0], [0, 13.8, 0], [0, 0, 12.1]], "electronic_permittivity_tensor": [[4.02, 0, 0], [0, 4.04, 0], [0, 0, 4.36]], "born_charges_e": [{"site": "Sn", "mean": 4.26, "tensor": [[3.86, 0, 0], [0, 4.58, 0], [0, 0, 4.35]]}, {"site": "Ge", "mean": 4.29, "tensor": [[4.7, 0, 0], [0, 3.49, 0], [0, 0, 4.66]]}, {"site": "O1", "mean": -2.13, "tensor": [[-2.92, 0, 0], [0, -1.34, 0], [0, 0, -2.14]]}, {"site": "O2", "mean": -2.14, "tensor": [[-1.36, 0, 0], [0, -2.69, 0], [0, 0, -2.37]]}], "infrared_active_frequencies_cm-1": [172, 246, 282, 326, 363, 418, 581, 608, 658], "permittivity_that_each_adds": [0.21, 2.58, 1.06, 0.03, 0.95, 2.27, 0.65, 0.11, 0.54], "other_optical_frequencies_cm-1": [133, 402, 423, 541, 655, 808], "highest_polar_longitudinal_frequency_cm-1": 821}, "structure": {"cell": {"a": 6.428, "b": 6.544, "c": 3.043}, "sites": [["Sn", "2a", 0, 0, 0], ["Ge", "2c", 0.5, 0, 0.5], ["O", "4h", 0.2084, 0, 0.5], ["O", "4i", 0, 0.3166, 0]], "relaxed_in": "r²SCAN", "starting_structure": "a calculated one from the Open Quantum Materials Database"}, "ground_state": {"method": "r²SCAN", "program": "dft", "energy_above_hull_meV_per_atom": 51, "magnetic_order": "none"}, "notes_on_the_results": {"notes": ["The k-mesh may be coarse for the vibrations. It wasn't refined further, since a small error in their forces would change the static permittivity by under 4%.", "Of the 8.39 that the ions add to the mean permittivity, 2.58 comes from the vibration at 246 cm⁻¹ (kinetic energy 77% O and 23% Sn), 2.27 from that at 418 cm⁻¹ (78% O and 13% Ge) and 1.06 from that at 282 cm⁻¹ (58% O and 37% Sn). The lowest vibration that adds 0.1 or more is at 172 cm⁻¹ (58% Ge and 36% Sn), and adds 0.21. The polar vibrations' mean frequency, weighted by what each adds and taken over inverse squares, is 311 cm⁻¹.", "The lowest optical vibration's kinetic energy is 100% O, and the highest one's 100% O.", "The structure's symmetry forbids piezoelectricity.", "The remaining notes are on the crystal's structure and ground state.", "The crystal's relaxation began in space group P2/m with 6 atoms in the primitive cell, and ended within 0.03 Å of the higher symmetry of space group Cmmm."]}, "run_times": {"this_property": ["r²SCAN DFPT Γ-point phonons, permittivity and Born charges with their ground state (6 atoms, 216 k-points, further k-points of its own for the field's response): 22 s on 16 vCPUs (AMD EPYC)."]}}